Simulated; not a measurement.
{"formula": "Y2Co(SO4)2(TeO3)2", "space_group": "P-1", "property": "vacancy", "of": {"defect": "Co vacancy", "charge": 0}, "method": {"name": "r²SCAN+U (U = 2.3 eV on Co) supercell, relaxed in a fixed cell", "program": "dft", "known_error": ""}, "notes": ["It is in a ferromagnetic supercell of 105 atoms that repeats every 10.9 Å.", "With a U, the energy of elemental Co has a shift that is fitted to measured formation enthalpies.", "In the compound the chemical potential of Co is at most its element's, and wherever it is lower, the vacancy costs less by as much.", "Only the neutral defect was calculated, though in a crystal with a gap a charged one may cost less.", "The values leave out spin–orbit coupling.", "The remaining notes are on the crystal's structure and ground state.", "In our tests on oxides, the gap in r²SCAN with a U missed measured ones by 0.5 eV on average, and was about as often too wide as too narrow.", "r²SCAN+U can choose the wrong magnetic order, or give one to a crystal that really has none."], "caution": "The crystal's structure or ground state is in some doubt; see the notes after the results.", "structure": {"cell": {"a": 5.264, "b": 7.811, "c": 8.091, "alpha": 64.54, "beta": 72.82, "gamma": 85.86}, "sites": [["Y", "2i", 0.0813, 0.2517, 0.5181], ["Co", "1a", 0, 0, 0], ["Te", "2i", 0.5156, 0.2731, 0.8386], ["S", "2i", 0.2332, 0.7548, 0.7488], ["O", "2i", 0.0929, 0.5943, 0.7552], ["O", "2i", 0.1301, 0.7748, 0.929], ["O", "2i", 0.1796, 0.9254, 0.5859], ["O", "2i", 0.2498, 0.5612, 0.3963], ["O", "2i", 0.2526, 0.9228, 0.169], ["O", "2i", 0.276, 0.1942, 0.7491], ["O", "2i", 0.4789, 0.2711, 0.2865]], "relaxed_in": "r²SCAN+U (U = 2.3 eV on Co)", "starting_structure": "a calculated one from the Materials Cloud three-dimensional crystals database, as copied in the data set Massive Atomic Diversity"}, "values": {"formation_energy_with_its_atom_put_in_its_element_eV": 4.46, "element_as": "Co's fitted energy", "change_of_net_moment_muB": -5.0}, "ground_state": {"method": "r²SCAN+U", "program": "dft", "energy_above_hull_meV_per_atom": 0, "magnetic_order": "ferromagnetic", "kind_of_order_is_decided_in_this_method": false}, "notes_on_the_results": {"notes": ["Relaxing moves the nearest atoms: 6 O by 0.06 to 0.27 Å outwards.", "The crystal's gap in r²SCAN+U is 3.66 eV, and the vacancy leaves 2.0 empty states in it, about 0.8 eV above the valence band, and 2.0 empty states in it, about 2.0 eV above the valence band, and 2.0 empty states in it, about 2.8 eV above the valence band, and 2.0 empty states in it, about 3.2 eV above the valence band.", "If Co's charge in the crystal is +2, as was assumed, its vacancy leaves two holes. A U can hold them on single atoms, so relaxations were started with them on chosen atoms, and with none chosen. In the lowest, they go mainly to 2 Co at 5.3 Å from the empty site. The moment within those atoms' spheres is 1.9 μB, against 2.6 in the crystal. Of the three starts, one ended in that state. The start on 2 Co at 5.3 Å ended with them on 2 Co at 5.3 Å, 0.04 eV higher, and with a net moment of 14.0 μB in the cell against the lowest's 10.0. The start on 1 Co at 5.3 Å and 1 Co at 7.8 Å ended with them on 1 Co at 5.3 Å and 1 Co at 7.8 Å, 0.18 eV higher, and with a net moment of 14.0 μB in the cell against the lowest's 10.0. No start put a lone hole on a single anion. Other placements may be lower.", "A learned potential (PET-OMat) gave DFT its first guess, and found no other low minimum by pushing the atoms around this vacancy. Two further starting structures for DFT had a new bond between two of the vacancy's anions. Those gave no clearly lower form. Also relaxed: the same site from a starting structure with bonded anions, 1.91 eV higher (its largest move is O's 0.80 Å and its shortest new contact is O–O at 1.47 Å).", "The remaining notes are on the crystal's structure and ground state.", "The magnetic order is undecided, since the lowest states are too close to rank with confidence."]}, "run_times": {"this_property": ["The learned potential PET-OMat, relaxations of a supercell with a vacancy (104 atoms, 1 defect position): 2.4 min on 16 vCPUs (AMD EPYC).", "r²SCAN+U relaxation in a fixed cell, 10 runs (6 k-points, spin-polarised): from 87 s (104 atoms, 9 steps) to 12 min (104 atoms, 15 steps) on 16 vCPUs, summing to 70 min.", "r²SCAN+U single point, 3 runs (spin-polarised): from 12 s (21 atoms, 60 k-points) to 73 s (104 atoms, 12 k-points) on 16 vCPUs, summing to 98 s.", "Together these used 20 vCPU-hours.", "Its runs, timed or not, include those on the perfect crystal, but not any shared ones behind its element's energy."]}}